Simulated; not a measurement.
{"formula": "CaPbF6", "space_group": "Fm-3m", "property": "spin–orbit splittings at the band edges", "method": {"name": "r²SCAN with spin–orbit coupling", "program": "dft", "known_error": "In our tests on 11 semiconductors with no atom heavier than tellurium, r²SCAN's split-off energies were typically 5% under the measured ones (in Carrier and Wei, arXiv:cond-mat/0403409), while its gaps are usually too narrow, and its spin splittings have had only one test against measurement (Sakano et al., arXiv:1205.3005)."}, "notes": ["The bands, and so the gap, were made self-consistent with spin–orbit coupling, with no atom moved.", "The crystal has an inversion, which with time reversal keeps every level twofold, so no band's spins are split.", "The remaining notes are on the crystal's structure and ground state.", "The gap of a halide in r²SCAN is typically 25 to 35% too narrow, by our tests."], "caution": "Some of these results are doubtful; see the notes after them.", "structure": {"cell": {"a": 8.622}, "sites": [["Ca", "4a", 0, 0, 0], ["Pb", "4b", 0.5, 0.5, 0.5], ["F", "24e", 0.2603, 0, 0]], "relaxed_in": "r²SCAN", "starting_structure": "a calculated one from the Materials Project"}, "values": {"r²SCAN_gap_without_the_coupling_eV": 4.52, "r²SCAN_gap_with_the_coupling_eV": 4.54, "valence_top_at": "Γ", "conduction_bottom_at": "Γ", "valence_spin_splitting_meV": 0, "valence_spin_splitting_coefficient_α_eV_Å": 0, "conduction_spin_splitting_meV": 0, "conduction_spin_splitting_coefficient_α_eV_Å": 0}, "ground_state": {"method": "r²SCAN", "program": "dft", "energy_above_hull_meV_per_atom": 8, "magnetic_order": "none"}, "notes_on_the_results": {"notes": ["Without the coupling, the valence edge at Γ is a threefold level. With it, the second pair of levels there lies under 1 meV lower than the first, and the third 32 meV lower. The closest fit to one threefold level has a split-off energy of 32 meV. That doesn't count as a value, since without the coupling another level lies 446 meV lower, and the coupling here may be strong enough to mingle the two.", "Without the coupling, the conduction edge isn't a threefold level that lies clear of the other bands, so it gets no split-off energy."]}, "run_times": {"this_property": ["r²SCAN+SOC single point with band energies (8 atoms, 4×4×4 k-mesh, with a search for the band edges over many further k-points): 4 s on 16 vCPUs (AMD EPYC)."]}}